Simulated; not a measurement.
{"formula": "K3LaSi2O7", "space_group": "P6_3/mmc", "property": "electric field gradients and quadrupole couplings", "method": {"name": "r²SCAN", "program": "dft", "known_error": "In our tests on 74 crystals, 83 quadrupole couplings of various elements lay typically 10% from the measured ones, and within 25% four times in five, though small ones can be far off."}, "notes": ["The gradients are for atoms at rest. Vzz is the tensor's principal value of largest size. A coupling is the size of eQVzz/h, for the isotope's tabulated quadrupole moment Q (Stone, IAEA, INDC(NDS)-0833, 2021). A site's number counts its element's sites in the structure's order.", "The remaining notes are on the crystal's structure and ground state.", "The gap in r²SCAN is typically 20 to 30% too narrow, by our tests."], "structure": {"cell": {"a": 5.937, "c": 14.522}, "sites": [["K", "2b", 0, 0, 0.25], ["K", "4f", "1/3", "2/3", 0.5854], ["La", "2a", 0, 0, 0], ["Si", "4f", "1/3", "2/3", 0.1368], ["O", "2c", "1/3", "2/3", 0.25], ["O", "12k", 0.1837, 0.3674, 0.1009]], "relaxed_in": "r²SCAN", "starting_structure": "a guess, made by putting other elements into another crystal's structure, and relaxing or resizing it with learned potentials"}, "values": {"sites": {"K1": {"Vzz_1e21_V_per_m2": -2.71, "asymmetry": 0.0, "isotope": "39K", "quadrupole_coupling_size_MHz": 3.95, "highest_NQR_line_MHz": 1.98}, "K2": {"Vzz_1e21_V_per_m2": 2.81, "asymmetry": 0.0, "isotope": "39K", "quadrupole_coupling_size_MHz": 4.1, "highest_NQR_line_MHz": 2.05}, "La": {"Vzz_1e21_V_per_m2": -6.94, "asymmetry": 0.0, "Vzz_axis": "along c", "isotope": "139La", "quadrupole_coupling_size_MHz": 34.5, "highest_NQR_line_MHz": 7.4}, "Si": {"Vzz_1e21_V_per_m2": 2.37, "asymmetry": 0.0}, "O1": {"Vzz_1e21_V_per_m2": 8.83, "asymmetry": 0.0, "isotope": "17O", "quadrupole_coupling_size_MHz": 5.47, "highest_NQR_line_MHz": 1.64}, "O2": {"Vzz_1e21_V_per_m2": 3.44, "asymmetry": 0.0, "isotope": "17O", "quadrupole_coupling_size_MHz": 2.13, "highest_NQR_line_MHz": 0.639}}}, "ground_state": {"method": "r²SCAN", "program": "dft", "energy_above_hull_meV_per_atom": 4, "magnetic_order": "none"}, "run_times": {"this_property": ["r²SCAN single point with electric field gradients (26 atoms, 147 k-points): 28 s on 4 vCPUs (Intel Xeon)."]}}